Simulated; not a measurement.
{"formula": "C22H22N4", "space_group": "P-1", "property": "refractive index and optical absorption", "method": {"name": "r²SCAN+rVV10 by independent particles, moved to HSE06's gap, without excitons, local fields, phonons or spin–orbit coupling", "program": "dft", "known_error": "In our tests on three crystals of molecules or rare-gas atoms the refractive index was 6 to 9% too high, partly because their relaxed cells are denser than the measured ones."}, "notes": ["Local fields, which are strong in a molecule or a molecular ion, would lower the index most along its bonds, and can halve the birefringence.", "The onsets rest on HSE06's gap, which is too narrow in such crystals, and leave out excitons, which lower a real edge and so take back much of that error, or reverse it. In our two tests, that gap lay 0.3 and 0.4 eV above the measured edge of absorption.", "Coordinates of k are in the reciprocal axes of the conventional cell.", "The remaining notes are on the crystal's structure and ground state.", "In a crystal of molecules, the gap in r²SCAN+rVV10 was typically 35 to 45% narrower than by G₀W₀ in our tests."], "values": {"refractive_index_at_long_wavelengths": 1.8, "electronic_permittivity": 3.24, "refractive_index_at_589_nm": 1.85, "refractive_index_at_589_nm_by_polarisation": {"at 21° from b": 1.63, "at 20° from a": 1.86, "at 40° from c": 2.03}, "birefringence_at_long_wavelengths": 0.354, "birefringence_at_589_nm": 0.403, "abbe_number": 23, "onset_of_direct_absorption_at_1_per_μm_eV": 4.35, "onset_above_band_gap_eV": 0.09, "onset_of_direct_absorption_at_10_per_μm_eV": 4.58, "direct_absorption_at_589_nm_per_μm": 0, "efficiency_of_an_ideal_solar_cell_0.5_μm_thick_by_direct_absorption_percent": 0.0}, "structure": {"cell": {"a": 6.306, "b": 7.241, "c": 9.925, "alpha": 75.99, "beta": 78.61, "gamma": 73.13}, "sites": [["C", "2i", 0.0181, 0.4878, 0.2035], ["C", "2i", 0.0205, 0.799, 0.4405], ["C", "2i", 0.0864, 0.6799, 0.5776], ["C", "2i", 0.1148, 0.9496, 0.2085], ["C", "2i", 0.1972, 0.4592, 0.8315], ["C", "2i", 0.2222, 0.1408, 0.5757], ["C", "2i", 0.3076, 0.6341, 0.6037], ["C", "2i", 0.3152, 0.9734, 0.1016], ["C", "2i", 0.3638, 0.5229, 0.7322], ["C", "2i", 0.3565, 0.9008, 0.9784], ["C", "2i", 0.4614, 0.073, 0.1223], ["H", "2i", 0.0063, 0.0963, 0.2189], ["H", "2i", 0.0144, 0.8773, 0.1701], ["H", "2i", 0.153, 0.5341, 0.1286], ["H", "2i", 0.2341, 0.3679, 0.9323], ["H", "2i", 0.2668, -0.0088, 0.6361], ["H", "2i", 0.2598, 0.2358, 0.6336], ["H", "2i", 0.2446, 0.8221, 0.961], ["H", "2i", 0.3252, 0.1503, 0.474], ["H", "2i", 0.4302, 0.6858, 0.5222], ["H", "2i", 0.4298, 0.1318, 0.2172], ["H", "2i", 0.4646, 0.5156, 0.2473], ["N", "2i", 0.0746, 0.3803, 0.3267], ["N", "2i", 0.1774, 0.8413, 0.3446]], "relaxed_in": "r²SCAN+rVV10", "starting_structure": "a measured one from the Crystallography Open Database"}, "ground_state": {"method": "r²SCAN+rVV10", "program": "dft", "energy_above_hull_meV_per_atom": 187, "magnetic_order": "none"}, "notes_on_the_results": {"notes": ["Every transition is moved up by 0.99 eV, which makes the least direct gap 4.30 eV, as in HSE06. The band gap in HSE06 is 4.27 eV, and without phonons nothing is absorbed between the two.", "The transition across r²SCAN+rVV10's least direct gap, at the zone-boundary point k = (0, 0, 0.5), is weak: its Kane energy 2|p|²/m is 0.07 eV, as a mean over polarisations. The first transition at that point whose mean Kane energy is 1 eV or more lies 0.75 eV higher.", "Some polarisation reaches 1 per μm at 4.31 eV, and at 4.64 eV all of them do, a spread of 0.32 eV. The first polarisation lies nearly perpendicular to the ab plane and the last at 16° from b, 78° apart.", "Up to 11 eV, the mean ε₂, smoothed by 0.1 eV, has 5 peaks, of which the lowest in energy and the most prominent are 4.2 at 5.1 eV, 4.5 at 5.9 eV, 1.7 at 7.4 eV and 1.3 at 8.5 eV."]}, "run_times": {"this_property": ["HSE06 single point with band energies (48 atoms, 18 k-points, bands at 6 k-points): 26 s on 16 vCPUs (AMD EPYC).", "r²SCAN+rVV10 single point with independent-particle optics (48 atoms, 48 k-points, 12-point k-mesh for the optics, 173 bands, k·p interpolation between the k-points): 31 s on 16 vCPUs (AMD EPYC).", "r²SCAN+rVV10 single point with independent-particle optics (48 atoms, 48 k-points, 1 k-point for the optics, 65 empty bands): 23 s on 16 vCPUs (AMD EPYC).", "Together these used 21 vCPU-minutes."]}}